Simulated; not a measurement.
{"step": "HfNCl2* → HfNCl* + Cl*", "face": "HfN(100)", "about": "Part of a network of reactions for the thermal atomic layer deposition of HfN on itself. The slab was cut from the crystal at rev-vdW-DF2's lattice (a = 4.529 Å), and is 6.9 Å thick, with its lowest 50% of atoms held and Hf and N outermost. In rev-vdW-DF2 it had the lowest surface energy of 6 endings with the film's own formula, of 6 low-index faces that aren't polar, each in its smallest cell. In rev-vdW-DF2's tests of this slab with Cl, CO and an adatom, a finer k-mesh than the energies' moved an energy of adsorption by up to 0.02 eV (1.1%), a wider cell (where the site was the same) by 0.01 eV (0.6%), and more held layers by 0.07 eV (3.0%), where the percentages are of those energies' mean size. Its low work function can bring the program's warning of density in the vacuum, but 7.5 Å more vacuum moved the energies of NH₃, NH₂ and Br by at most 0.001 eV (0.1% of their binding). Vibrations are taken on a rigid slab, so by the reduced mass the stretch of a bond to one of its N, other than H's, can be a quarter or more too low.", "method": "Plane-wave PAW DFT in our DFT code. rev-vdW-DF2 made the structures and vibrations, from starts that learned potentials proposed, and r²SCAN+rVV10, optB88-vdW and RPBE are single points on those structures. optB88-vdW is close kin to rev-vdW-DF2, so their agreement shows little, and RPBE has no dispersion, so it binds large fragments too weakly. A star marks what is adsorbed. Each fragment is alone in its cell on a clean face, where a film that grows is crowded and rough. Energies are electronic, with no zero-point energy unless they say so. The slab is Hf40N40, with its lowest 40 atoms held, in a cell of 1.03 nm² by 22.5 Å, with a dipole correction. Its k-mesh is 2×2 shifted for structures and 3×3 for energies, which are extrapolated from a Gaussian smearing of 0.2 eV. Each energy had a search for lower electronic states. rev-vdW-DF2's also tested for a magnet, and the other methods have spin only where it found one. Wavenumbers are with the slab held still, so by the reduced mass the stretch of a bond to one of its atoms is too low, by up to about half where that atom is much the lighter. Reactants and products are each at their lowest found, and apart, from runs that aren't among those timed here. Atoms count as bonded within 1.22 times the sum of their covalent radii plus 0.1 Å, and hollows of different stacking aren't told apart.", "search": "The learned potential PET-MAD began 18 scans and 40 guesses with the bonds half made, and refined the lowest, which it also tried at 24 other places. Another learned potential climbed from 32 copies of the lowest tops. DFT tried 2 of the lowest paths, and a lower one may exist. Moves between sites and conformers are taken to be faster than the step. One calculator jumped between all these structures, which is the likely cause of any warning on its trajectory's energy.", "known_errors": ["Against 15 barriers of small molecules on Ru, Rh, Ir and NiAl, derived from measurements (three are those of functionals that match molecular beams, one of them RPBE), the mean absolute error was 0.41 eV (46% of the mean size) in rev-vdW-DF2, 0.50 (55%) in r²SCAN+rVV10, 0.35 (39%) in optB88-vdW and 0.16 (18%) in RPBE. On average rev-vdW-DF2 put the 7 from the gas 0.56 eV (77%) too low, the 5 splittings on the surface 0.29 eV (31%) too low and the 3 recombinations 0.28 eV (22%) too high. In rev-vdW-DF2, 29 differences between them of over 0.2 eV (0.87 on average) were 58% off, and 86% had the right sign. So rev-vdW-DF2 missed our pass mark (0.2 eV and 25%, with differences under 50% off and 85% right in sign). RPBE met it. Trends between faces are barely tested. No measured case had a halogen, a precursor or a large ligand, or was on Mo or a silicide.", "In all 26 whole reactions that were checked against tabulated enthalpies (of metal halides, carbonyls and RuO₄), all four methods put the way from the gaseous precursor to the film too far uphill, by a mean 1.6 to 1.9 eV a molecule (47% to 57% of the mean size). Their spread doesn't show this error, and how it's shared among the steps is unknown.", "A random 162 steps were searched again on PET-MAD alone, about three times as hard and from another seed. In rev-vdW-DF2 its top was over 0.1 eV lower (about 14% of a typical barrier) in 24, and that much higher in 11. Only 10 of the lower ones were converged saddles that lead to the products, and those were at most 0.5 eV lower.", "As a test of the program alone, VASP made r²SCAN+rVV10 single points on the same structures for 1099 steps of smaller fragments without spin. Its barriers differed from our DFT code's by a mean 0.004 eV (0.6% of their mean size), and by at most 0.03."], "outcome": "The top is a saddle that was converged on DFT's forces, with a negative curvature along its mode. DFT relaxations from its two sides gave the structures before and after it. Those could stop at 0.05 eV/Å, so either may be a shelf and no true minimum.", "top_above_the_reactants_eV": {"rev-vdW-DF2": 1.02, "r²SCAN+rVV10": 0.95, "optB88-vdW": 0.94, "RPBE": 1.0, "range": "0.08 eV, 8% of their mean size (0.08 eV without RPBE)"}, "reaction_energy_eV": {"rev-vdW-DF2": 0.48, "r²SCAN+rVV10": 0.33, "optB88-vdW": 0.38, "RPBE": 0.27, "range": "0.21 eV, 58% of their mean size (0.15 eV without RPBE)", "signs": "agree"}, "rates": {"about": "By transition-state theory, at kT/h over the highest in free energy of the top and the two sides, with no tunnelling, diffusion or count of equivalent paths. Where two fragments meet, a constant is per site, and is to be multiplied by both coverages. The adsorbate's atoms vibrate harmonically on a rigid slab, with imaginary modes and those under 50 cm⁻¹ raised to that, which understates the entropy of what is loosely bound.", "°C": [200, 300, 400], "forward": {"rev-vdW-DF2_zero_point_change_to_the_top_eV": -0.02, "rev-vdW-DF2_prefactor_over_the_top_at_300_°C_per_s": "6.7e+12", "log10_rate_constant_per_s": {"rev-vdW-DF2": [2.1, 4.0, 5.4], "r²SCAN+rVV10": [2.8, 4.6, 5.9], "optB88-vdW": [3.0, 4.8, 6.0], "RPBE": [2.4, 4.2, 5.5], "range": [0.9, 0.8, 0.6], "range_without_RPBE": [0.9, 0.8, 0.6]}}, "backward": {"rev-vdW-DF2_zero_point_change_to_the_top_eV": 0.0, "rev-vdW-DF2_prefactor_over_the_top_at_300_°C_per_s": "1.3e+12", "log10_rate_constant_per_s": {"rev-vdW-DF2": [6.4, 7.4, 8.1], "r²SCAN+rVV10": [5.5, 6.7, 7.5], "optB88-vdW": [6.2, 7.3, 8.0], "RPBE": [4.4, 5.7, 6.7], "range": [2.0, 1.7, 1.4], "range_without_RPBE": [0.9, 0.7, 0.6]}}}, "in_rev-vdW-DF2": {"apart": {"HfNCl2*": "Hf to 4 Hf and 1 N; Cl to 1 Hf (×2); N to 1 Hf", "HfNCl*": "Hf to 4 Hf and 1 N; Cl to 1 Hf; N to 1 Hf", "Cl*": "Cl to 1 Hf"}, "along_the_path": {"before": {"eV_against_the_top_on_the_structures_mesh": -0.56, "parting_Hf1–Cl2_Å": 2.54, "bonded": "Hf to 4 Hf and 1 N; Cl to 1 Hf (×2); N to 1 Hf"}, "top": {"eV_against_the_top_on_the_structures_mesh": 0.0, "parting_Hf1–Cl2_Å": 3.52, "bonded": "Hf to 4 Hf and 1 N; Cl to 2 Hf; Cl to 1 Hf; N to 1 Hf"}, "after": {"eV_against_the_top_on_the_structures_mesh": -0.26, "parting_Hf1–Cl2_Å": 5.06, "bonded": "Hf to 4 Hf and 1 N; Cl to 1 Hf (×2); N to 1 Hf"}}, "at_the_top": {"bonds_to_the_slab_Å": {"Hf1–N(s)": [2.1], "Hf1–Hf(s)": [2.99, 3.08, 3.23, 3.3], "Cl2–Hf(s)": [2.61, 3.0], "Cl3–Hf(s)": [2.63], "N4–Hf(s)": [1.96]}, "own_bonds_Å": {"Hf1–Cl3": 2.61, "Hf1–N4": 1.91}, "bader_charge_e": -1.42, "bader_charges_e": {"Hf1": 1.49, "Cl2": -0.73, "Cl3": -0.74, "N4": -1.44}, "work_function_eV": {"clean": 2.87, "with_it": 4.15}, "d_band_centre_of_the_bonded_atoms_when_clean_eV": 1.44, "largest_move_of_a_slab_atom_Å": 0.39, "wavenumbers_cm-1": "71i 55 79 99 121 149 163 170 225 243 635 727", "structure_Å": "Hf1 0.00 0.00 2.13; Cl2 3.44 -0.71 2.32; Cl3 1.24 2.25 2.57; N4 -0.72 -1.77 2.16; Hf(s) 2.28 -1.09 0.00; Hf(s) -0.89 -2.15 0.24; Hf(s) 1.20 2.07 -0.05; Hf(s) -1.97 1.01 -0.01; N(s) 0.18 -0.03 0.03; Hf(s) 5.17 -0.07 -0.05"}}, "run_times": ["a search for a fragment's poses with the learned potential PET-MAD (84 atoms): 306 s on 16 vCPUs (Intel Xeon).", "a search for a step's saddles with the learned potential PET-MAD (84 atoms): 331 s on 16 vCPUs (Intel Xeon).", "rev-vdW-DF2 search for a saddle and its ends in our DFT code, with the learned potential PET-MAD choosing the steps (84 atoms): 809 s on 16 vCPUs (AMD EPYC).", "rev-vdW-DF2 relaxation of a slab in our DFT code (80 atoms): 41 s on 16 vCPUs (AMD EPYC).", "rev-vdW-DF2 single point on a slab in our DFT code, with a search for lower electronic states, 3 runs (80 to 84 atoms): 29 to 1,536 s each on 16 vCPUs (AMD EPYC, Intel Xeon).", "r²SCAN+rVV10 single point on a slab in our DFT code, with a search for lower electronic states, 2 runs (80 to 84 atoms): 323 to 399 s each on 16 vCPUs (Intel Xeon).", "optB88-vdW single point on a slab in our DFT code, with a search for lower electronic states, 2 runs (80 to 84 atoms): 164 to 482 s each on 16 vCPUs (Intel Xeon).", "RPBE single point on a slab in our DFT code, with a search for lower electronic states, 2 runs (80 to 84 atoms): 51 to 101 s each on 16 vCPUs (AMD EPYC).", "searches for saddles and their ends with a learned potential, and not DFT (84 atoms): 23 s on one shared H100.", "rev-vdW-DF2 force constants of an adsorbate by finite differences in our DFT code (84 atoms): 528 s on 16 vCPUs (AMD EPYC)."]}